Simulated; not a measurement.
{"material": "amorphous SiO₂/largely crystalline HfO₂ with an oxide layer of 75% Al and 25% Ga", "family": "dipole layers between amorphous silica and largely crystalline hafnia", "design": {"dopant": "Ga", "codopant": "Al", "share": 75}, "added_cations_1e14_per_cm2": {"Al": 5.44, "Ga": 1.81}, "method": "Learned potentials made this structure. NEP89 quenched the two films, and PET-MAD relaxed them, and then, with every mass set to 25 u, melted the middle of the stack at 5000 K, held it at 3200 K for 4.5 ps, cooled it to 1400 K in 9 ps and then to 100 K, and relaxed it. r²SCAN at 500 eV (PAW, Γ point, dipole correction) then relaxed it for up to 12 steps, towards 0.12 eV/Å. Atoms tagged 0 stayed where the potentials put them, and those tagged 2 moved as one body. The undoped stacks' and crystalline oxides' values were calculated beforehand in the DFT code, with the same PAW files. A threshold shift is the vacuum step of a blank, which is the same stack with a layer of HfO₂, less this stack's.", "check_against_measurements": "This method missed its check: for six elements, differences between mean shifts were 0.32 V off, where 0.25 was allowed and predicting no change gives 0.44. That supports a large change's direction, and not its size. The other quantities are unchecked. Measured with Al alone, in other stacks: +40 mV for each 10¹⁴/cm² (Suarez-Segovia et al., IEEE Electron Device Letters), and +0.12 V for 0.56 nm of its oxide (Zheng et al., IEEE Transactions on Electron Devices, 2022). No measured shift was compared for Ga.", "limits": "There is no silicon channel, gate metal or fixed charge, and the layer was put at the interface by hand. The potentials have no explicit long-range electrostatics. PET-MAD's energies favour large dipoles more than r²SCAN's do, so it probably exaggerates differences between layers. The slab's free faces can set its gap. The melt's height is fixed by an assumed volume for each oxide, which the added thickness mostly repeats.", "note": "This is one small glass. Its step scatters from glass to glass by 0.6 to 1.2 V, depending on the layer, so only the mean of many is a prediction. A state's shares are as the DFT code divides it among the atoms, and another division would give other shares.", "zero_of_the_shifts": "The blank only adds HfO₂ to HfO₂, which should shift nothing, yet its vacuum step lies 0.26 ± 0.05 V from that of the stack with no layer, for an unknown cause. So the zero of these shifts is unsure by about that much, and those from the blank were mostly more negative than the measured ones.", "threshold_shift_of_all_cells_V": {"mean": 0.193, "standard_error": 0.076, "cells": 128, "mean_from_the_stack_with_no_layer": 0.458}, "r2SCAN": {"vacuum_step_hafnia_less_silica_eV": -1.951, "slab_gap_eV": 3.975, "highest_filled_state_shares": {"O": 0.94, "Si": 0.0, "Hf": 0.05, "Ga": 0.0, "Al": 0.01}, "lowest_empty_state_shares": {"O": 0.53, "Si": 0.02, "Hf": 0.23, "Ga": 0.17, "Al": 0.04}, "threshold_shift_V": 1.217, "largest_force_left_eV_per_angstrom": 0.062, "dopants": {"Al": {"effective_coordination_number": 3.96, "oxygen_bond_angstrom": 1.79, "share_of_its_oxygens_on_Si": 0.43, "share_of_its_oxygens_on_Hf": 0.61}, "Ga": {"effective_coordination_number": 3.81, "oxygen_bond_angstrom": 1.838, "share_of_its_oxygens_on_Si": 0.5, "share_of_its_oxygens_on_Hf": 0.38}}, "Si_O_Si_bridges": 38, "oxygens_on_one_Si": 20, "O_O_bonds": 0}, "structure_from_the_learned_potentials": {"cell_angstrom": [10.5, 10.5, 28.0], "elements": "O O Si O O O O O O O Si O O O Si Si O O Si Si O O Si Si O O Si O Si Si O Si Si Si Si Si O Si Si O Si O Si O O O O O Si O O O O O O Si O O O O O O O Si O O Si O O O O O O Hf Hf Hf O O O Hf O O O O O Hf O O O Hf Hf Hf O O O Hf O O O O O Hf O O O O O O O Hf O O O O Hf O Hf O O Hf Hf O O O Hf O O O O O Hf O Hf Hf Hf Hf O Hf O O O Hf O Hf O O O O O Ga Al O O Al O Al Al O Al O Ga Al O O", "tags": "10100010110100101111011010000011100011111111101011110000100000100001011122112221211122111112122221211212212122121111121221112222222111121112222111111111111111111111", "positions_angstrom": [[8.406, 8.824, 9.91], [10.096, 2.97, 5.95], [1.346, 9.826, 11.144], [10.276, 7.886, 8.073], [8.275, 9.634, 7.429], [0.673, 5.413, 7.191], [8.244, 4.42, 10.359], [6.567, 9.819, 5.284], [0.585, 8.585, 11.873], [0.713, 0.704, 11.889], [7.968, 6.648, 6.298], [5.756, 3.813, 10.788], [10.433, 0.871, 7.494], [6.603, 4.826, 8.291], [5.846, 6.774, 11.761], [10.237, 1.318, 5.939], [3.038, 2.181, 11.023], [1.133, 1.56, 14.778], [9.647, 1.312, 11.952], [1.664, 5.082, 10.488], [8.426, 7.992, 5.443], [2.74, 4.308, 9.528], [5.507, 3.875, 12.42], [3.906, 7.888, 7.849], [6.369, 6.483, 15.111], [9.047, 0.356, 5.315], [1.273, 0.52, 8.325], [5.052, 3.951, 6.469], [8.095, 9.594, 5.817], [8.754, 8.41, 8.381], [4.719, 4.128, 19.147], [4.334, 8.99, 10.815], [3.056, 2.716, 9.504], [2.573, 0.771, 5.785], [4.541, 2.48, 6.92], [5.128, 10.182, 5.95], [9.601, 6.983, 13.59], [4.201, 10.469, 14.65], [0.378, 7.965, 13.391], [6.901, 7.889, 12.396], [6.743, 4.796, 9.894], [5.742, 9.789, 10.971], [5.013, 5.671, 15.612], [1.781, 1.953, 8.85], [2.296, 5.454, 11.891], [2.347, 10.496, 7.221], [8.588, 10.49, 12.347], [4.578, 6.407, 7.7], [9.536, 3.533, 9.966], [0.374, 4.066, 10.71], [6.42, 6.329, 10.334], [9.287, 1.992, 10.525], [7.896, 7.128, 7.868], [5.435, 1.147, 6.632], [3.135, 2.264, 6.124], [9.962, 4.317, 6.912], [1.642, 7.206, 13.957], [4.354, 2.448, 8.526], [2.32, 7.533, 7.61], [6.473, 6.124, 5.941], [8.878, 5.3, 6.188], [1.109, 0.936, 5.104], [4.089, 8.565, 9.283], [0.96, 6.769, 8.085], [9.624, 3.639, 8.359], [4.681, 8.892, 6.835], [5.628, 5.337, 7.092], [2.95, 9.707, 11.302], [3.78, 10.468, 5.026], [1.134, 6.353, 9.644], [10.069, 2.364, 17.04], [1.01, 10.001, 9.562], [5.881, 5.791, 20.964], [7.136, 2.289, 22.545], [8.768, 0.597, 17.445], [0.79, 2.437, 18.764], [8.604, 5.793, 21.15], [5.882, 2.29, 20.963], [5.844, 0.54, 22.92], [8.713, 4.001, 17.523], [5.842, 7.546, 22.919], [9.967, 0.591, 19.197], [2.148, 3.48, 17.815], [0.174, 10.147, 16.908], [0.589, 4.042, 22.912], [9.721, 7.542, 21.438], [1.468, 4.0, 13.966], [9.977, 7.867, 19.178], [8.44, 0.937, 15.239], [3.622, 0.217, 17.768], [8.823, 6.272, 15.306], [7.138, 9.288, 22.545], [7.418, 2.278, 17.213], [3.357, 2.292, 21.159], [5.885, 9.287, 20.962], [9.719, 4.042, 21.437], [0.59, 0.541, 22.912], [5.008, 9.172, 17.448], [8.606, 9.291, 21.151], [7.21, 4.02, 19.006], [4.832, 0.406, 19.394], [4.468, 7.544, 21.45], [4.572, 1.982, 17.517], [8.286, 7.54, 22.968], [3.031, 4.042, 22.972], [4.73, 7.42, 19.386], [5.843, 4.044, 22.92], [9.903, 3.86, 19.189], [8.284, 4.042, 22.964], [1.881, 9.29, 22.545], [7.997, 9.254, 17.608], [0.589, 7.542, 22.912], [5.241, 4.098, 16.111], [3.438, 0.739, 13.477], [6.174, 5.797, 18.88], [7.326, 0.647, 19.041], [10.364, 3.136, 14.906], [0.632, 5.786, 20.956], [4.455, 7.578, 11.65], [1.882, 5.789, 22.544], [7.138, 5.792, 22.545], [4.693, 8.978, 14.322], [2.013, 0.69, 18.788], [7.867, 5.894, 17.416], [9.72, 0.542, 21.439], [3.354, 9.294, 21.159], [3.03, 0.542, 22.974], [3.355, 5.793, 21.158], [0.629, 2.29, 20.957], [8.286, 0.54, 22.967], [4.47, 0.542, 21.45], [4.69, 6.3, 17.155], [6.395, 9.324, 18.96], [0.736, 9.379, 18.78], [6.103, 2.263, 18.892], [4.471, 4.044, 21.448], [8.194, 3.862, 15.33], [2.495, 2.34, 12.916], [2.496, 8.667, 18.075], [0.631, 9.287, 20.957], [8.602, 2.291, 21.151], [1.883, 2.291, 22.544], [3.029, 7.542, 22.972], [6.832, 2.341, 15.109], [6.534, 2.954, 13.264], [3.718, 5.79, 14.723], [5.413, 0.882, 15.214], [10.177, 4.893, 16.039], [4.056, 3.523, 13.039], [6.279, 8.174, 14.254], [7.416, 9.293, 11.252], [0.081, 9.447, 14.259], [2.927, 10.31, 15.798], [3.975, 7.772, 17.872], [9.615, 7.488, 16.482], [8.684, 7.577, 17.976], [2.333, 5.611, 13.639], [7.274, 7.488, 19.188], [8.823, 10.052, 14.182], [9.624, 2.381, 13.141], [3.887, 3.71, 17.493], [1.12, 10.44, 15.424], [7.846, 8.794, 14.755], [5.755, 5.482, 12.718]]}, "structure_after_r2SCAN": {"cell_angstrom": [10.5, 10.5, 28.0], "elements": "O O Si O O O O O O O Si O O O Si Si O O Si Si O O Si Si O O Si O Si Si O Si Si Si Si Si O Si Si O Si O Si O O O O O Si O O O O O O Si O O O O O O O Si O O Si O O O O O O Hf Hf Hf O O O Hf O O O O O Hf O O O Hf Hf Hf O O O Hf O O O O O Hf O O O O O O O Hf O O O O Hf O Hf O O Hf Hf O O O Hf O O O O O Hf O Hf Hf Hf Hf O Hf O O O Hf O Hf O O O O O Ga Al O O Al O Al Al O Al O Ga Al O O", "tags": "10100010110100101111011010000011100011111111101011110000100000100001011122112221211122111112122221211212212122121111121221112222222111121112222111111111111111111111", "positions_angstrom": [[8.496, 8.869, 9.901], [10.096, 2.97, 5.95], [1.514, 9.886, 11.08], [10.276, 7.886, 8.073], [8.275, 9.634, 7.429], [0.673, 5.413, 7.191], [8.325, 4.498, 10.36], [6.567, 9.819, 5.284], [0.827, 8.618, 11.801], [0.869, 0.748, 11.803], [7.968, 6.648, 6.298], [5.85, 3.895, 10.768], [10.433, 0.871, 7.494], [6.603, 4.826, 8.291], [6.04, 6.88, 11.722], [10.237, 1.318, 5.939], [3.141, 2.309, 11.006], [1.476, 1.676, 14.605], [9.834, 1.381, 11.906], [1.727, 5.122, 10.452], [8.426, 7.992, 5.443], [2.736, 4.342, 9.431], [5.721, 3.989, 12.395], [3.906, 7.888, 7.849], [6.749, 6.621, 14.998], [9.047, 0.356, 5.315], [1.273, 0.52, 8.325], [5.052, 3.951, 6.469], [8.095, 9.594, 5.817], [8.754, 8.41, 8.381], [5.258, 4.373, 19.024], [4.474, 9.049, 10.781], [3.06, 2.755, 9.468], [2.573, 0.771, 5.785], [4.541, 2.48, 6.92], [5.128, 10.182, 5.95], [9.969, 7.05, 13.488], [4.585, 10.639, 14.521], [0.725, 8.05, 13.324], [7.124, 7.989, 12.328], [6.829, 4.87, 9.871], [5.879, 9.86, 10.906], [5.393, 5.826, 15.482], [1.779, 1.939, 8.896], [2.458, 5.512, 11.805], [2.347, 10.496, 7.221], [8.78, 10.572, 12.335], [4.578, 6.407, 7.7], [9.599, 3.585, 9.966], [0.44, 4.112, 10.709], [6.536, 6.418, 10.279], [9.369, 2.04, 10.506], [7.896, 7.128, 7.868], [5.435, 1.147, 6.632], [3.135, 2.264, 6.124], [9.962, 4.317, 6.912], [2.022, 7.338, 13.876], [4.354, 2.448, 8.526], [2.32, 7.533, 7.61], [6.473, 6.124, 5.941], [8.878, 5.3, 6.188], [1.109, 0.936, 5.104], [4.146, 8.544, 9.29], [0.96, 6.769, 8.085], [9.624, 3.639, 8.359], [4.681, 8.892, 6.835], [5.628, 5.337, 7.092], [3.119, 9.831, 11.252], [3.78, 10.468, 5.026], [1.14, 6.385, 9.646], [10.555, 2.554, 16.906], [1.083, 9.963, 9.526], [6.489, 6.041, 20.815], [7.743, 2.539, 22.397], [9.26, 0.808, 17.342], [1.319, 2.647, 18.615], [9.212, 6.043, 21.002], [6.489, 2.54, 20.814], [6.451, 0.79, 22.771], [9.232, 4.219, 17.414], [6.45, 7.796, 22.771], [10.525, 0.833, 19.074], [2.656, 3.713, 17.688], [0.641, 10.327, 16.795], [1.197, 4.292, 22.763], [10.328, 7.792, 21.29], [1.763, 4.162, 13.923], [10.541, 8.103, 19.03], [8.798, 1.018, 15.186], [4.182, 0.442, 17.574], [9.17, 6.48, 15.216], [7.746, 9.538, 22.397], [7.912, 2.508, 17.106], [3.964, 2.542, 21.011], [6.492, 9.537, 20.813], [10.326, 4.292, 21.289], [1.197, 0.791, 22.764], [5.535, 9.365, 17.264], [9.213, 9.541, 21.003], [7.741, 4.254, 18.91], [5.372, 0.613, 19.228], [5.076, 7.794, 21.301], [5.089, 2.234, 17.412], [8.893, 7.79, 22.82], [3.638, 4.292, 22.823], [5.323, 7.694, 19.222], [6.45, 4.294, 22.772], [10.452, 4.09, 19.044], [8.891, 4.292, 22.815], [2.488, 9.54, 22.396], [8.515, 9.458, 17.469], [1.196, 7.791, 22.764], [5.696, 4.271, 15.966], [3.853, 0.917, 13.344], [6.725, 6.028, 18.739], [7.857, 0.858, 18.916], [10.686, 3.287, 14.798], [1.24, 6.036, 20.807], [4.636, 7.668, 11.672], [2.49, 6.039, 22.395], [7.745, 6.042, 22.396], [5.076, 9.151, 14.19], [2.562, 0.929, 18.572], [8.314, 6.108, 17.283], [10.327, 0.792, 21.291], [3.961, 9.544, 21.011], [3.637, 0.792, 22.826], [3.962, 6.043, 21.009], [1.236, 2.54, 20.809], [8.893, 0.79, 22.818], [5.078, 0.792, 21.302], [5.11, 6.46, 17.032], [6.917, 9.519, 18.799], [1.298, 9.618, 18.64], [6.639, 2.491, 18.757], [5.078, 4.294, 21.3], [8.608, 3.983, 15.165], [2.756, 2.467, 12.9], [3.039, 8.887, 17.962], [1.238, 9.537, 20.809], [9.21, 2.541, 21.002], [2.49, 2.541, 22.395], [3.636, 7.792, 22.824], [7.212, 2.501, 15.036], [6.761, 3.058, 13.213], [4.075, 5.936, 14.63], [5.77, 1.024, 15.184], [10.524, 5.068, 15.966], [4.272, 3.701, 13.036], [6.633, 8.302, 14.173], [7.554, 9.412, 11.219], [0.435, 9.548, 14.176], [3.321, 10.48, 15.661], [4.494, 7.98, 17.725], [10.099, 7.662, 16.336], [9.229, 7.806, 17.85], [2.674, 5.727, 13.542], [7.85, 7.708, 19.075], [9.17, 10.124, 14.137], [9.875, 2.458, 13.089], [4.391, 3.955, 17.4], [1.522, 10.565, 15.28], [8.244, 8.806, 14.684], [6.029, 5.584, 12.683]]}, "run_times": ["melt and quench of 2 cells with the learned potential PET-MAD, 64 runs (164 atoms): 2,020 to 6,448 s each on 4 vCPUs (AMD EPYC, Intel Xeon).", "r²SCAN relaxation, 128 runs (164 atoms): 102 to 666 s each on 16 vCPUs (AMD EPYC, Intel Xeon).", "HSE06 single point, 4 runs (164 atoms): 408 to 1,128 s each on 16 vCPUs (AMD EPYC, Intel Xeon)."]}